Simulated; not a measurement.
{"formula": "Y2Ni3AuGa4", "space_group": "P-4m2", "property": "Mössbauer parameters", "of": {"nucleus": "197Au"}, "method": {"name": "r²SCAN", "program": "dft", "known_error": "Those of linear gold(I) were 11 to 38% too small, and those of square-planar gold(III) up to 1.9 mm/s off, most of all where the measured one is near zero. These runs use the DFT code's usual PAW data, as the ground state did."}, "notes": ["The hyperfine field rests on the calculated magnetic order, leaves out its orbital and dipolar parts, which can be as large, and isn't given as a value. It has hardly been tested at this nucleus, and may be several times off.", "Spin–orbit coupling is left out, which can move the gradients at and beside Au. In our tests it moved some heavy elements' by next to nothing, and Bi's in Bi₂Se₃ by over half.", "The gradients are those of the magnetic state, whose order, uneven filling of the orbitals or slight distortion can give a site a gradient or an asymmetry that the structure's symmetry forbids.", "The line was fitted to shifts from −1.47 to +2.45 mm/s, so one outside that range may be further off."], "caution": "The crystal's structure or ground state is in some doubt; see the notes after the results.", "structure": {"cell": {"a": 4.05, "c": 10.229}, "sites": [["Y", "2g", 0, 0.5, 0.2637], ["Ni", "1a", 0, 0, 0], ["Ni", "2g", 0, 0.5, 0.6271], ["Au", "1b", 0.5, 0.5, 0], ["Ga", "1c", 0.5, 0.5, 0.5], ["Ga", "1d", 0, 0, 0.5], ["Ga", "2g", 0, 0.5, 0.8531]], "relaxed_in": "r²SCAN", "starting_structure": "a calculated one from the Alexandria database"}, "values": {"sites": {"Au": {"isomer_shift_mm_per_s": null, "quadrupole_splitting_mm_per_s": -0.13, "Vzz_1e21_V_per_m2": -1.18, "asymmetry": 0, "Vzz_axis": "along c", "contact_hyperfine_field_T": null}}}, "ground_state": {"method": "r²SCAN", "program": "dft", "energy_above_hull_meV_per_atom": 55, "magnetic_order": "ferromagnetic", "kind_of_order_is_decided_in_this_method": false}, "notes_on_the_results": {"notes": ["The parameters are for atoms at rest. Velocities are for the γ ray of 77.3 keV. The splitting has the sign of eQVzz, for the ground level's tabulated quadrupole moment Q of +547 mb (Stone, IAEA, INDC(NDS)-0833, 2021).", "At Au the isomer shift comes out as +3.69 mm/s.", "At Au, a coarser mesh of k-points changes the quadrupole splitting by 0.01 mm/s.", "At Au the calculation gives a contact hyperfine field of +38.7 T, counted as positive along the crystal's net spin moment.", "By Löwdin's projections in the DFT code, Au's d orbitals hold 9.54 electrons, and dxy + dx²−y² − (dxz + dyz)/2 − dz² is 0.00, with z along the axis of Vzz. These counts move charge from anions to cations, so they compare only between sites with like neighbours, and to about 0.03 electron. A positive imbalance makes Vzz more positive, but uneven p orbitals, which aren't counted, often outweigh it.", "The isomer shift is against a source in Pt, from the density at the nucleus by a straight line that is fitted to the measured shifts of 12 sites. It misses those by nearly a fifth of their range, so the shift isn't given as a value.", "The remaining notes are on the crystal's structure and ground state.", "The magnetic order is undecided, since the lowest states are too close to rank with confidence. DFT often gives a metal weak moments that the real one lacks, so this one's may not be real."]}, "run_times": {"this_property": ["r²SCAN single point with electric field gradients (10 atoms, 2,312 k-points, spin-polarised): 3.2 min on 16 vCPUs (Intel Xeon).", "r²SCAN single point with electric field gradients on a coarser k-mesh as a check (10 atoms, 1,152 k-points, spin-polarised): 10 min on 4 vCPUs (Intel Xeon).", "r²SCAN single point (10 atoms, 576 k-points, spin-polarised): 80 s on 16 vCPUs (AMD EPYC).", "Together these used 1.9 vCPU-hours."]}}